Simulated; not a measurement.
{"formula": "Fr2KAmCl6", "space_group": "Fm-3m", "property": "orbital make-up of the electronic states", "method": {"name": "r²SCAN+rVV10, with Löwdin's projections of the states", "program": "our DFT code", "known_error": "In our tests on 61 crystals, our DFT code and VASP agreed within 0.05 eV on a centre and 1 point on a share nine times in ten, but another choice of orbitals often changes a share by 10 to 60% of itself, and typically moves a centre by 0.1 eV, or by 0.3 for an early metal's d and 0.7 for a metal's p."}, "notes": ["Our DFT code projects the states on free atoms' orbitals, made orthogonal by Löwdin's method, and our own script averages over energy, so counts and shares are approximate.", "A shell's centre is the mean energy of the middle 80% of its filled states, over all its element's atoms, and its marks are the means around their 10% and 90% points. Its count includes its share of the bonds, so a formally empty shell has one too.", "Energies are from the valence-band top, and states are counted down to −12 eV, or −17 for K 3p, Am 6d and Cl 3p. A shell may have gaps between its marks, so its centre is a mean and needn't be a level. Weight in a distant band can pull a mark far out, and the centre too.", "In reality the 5f states of Am are much changed by spin–orbit coupling and by correlation, which are left out, so their figures are only a rough guide.", "The shares of the highest filled and the lowest empty state are means over any states that are degenerate with them. Those within 0.3 eV can differ, since a flatter band nearby can outweigh that state.", "The rest of the states lies in shells that aren't named, such as most elements' outer s, or in no orbital, as between the atoms. Most metals' empty p shells aren't projected on, so their neighbours' counts and shares take in part of that weight.", "The d shell of Am is wide enough to take in part of the neighbours' states, so its weight in the filled states can be too high.", "The remaining notes are on the crystal's structure and ground state.", "Nearly all the compounds of Am and Fr from which the hull is built are copies of like elements' compounds, so a missing competing phase is likelier than usual.", "A partly filled 5f shell has several states in r²SCAN, and a calculation can end in one that is up to 0.1 eV per atom above the lowest, with another gap and another ranking of the magnetic orders. In our tests against measurement, r²SCAN bound trivalent americium too weakly, by about 0.8 eV for each Am atom, and tetravalent by 0.4. So it can make americium divalent where it really isn't.", "The ground state's moments on americium are the spins alone, without the orbital moments that spin–orbit coupling brings. In trivalent americium, the usual kind, the orbital moment cancels the spin, so americium may really have no moment.", "r²SCAN puts the filled 5f levels of americium too high and the empty ones too low, so the real gap may be much wider than r²SCAN's, as it was by 1.5 to 2 eV in our tests of three dioxides.", "With spin–orbit coupling a gap in r²SCAN+rVV10 is usually too narrow, so it needn't be nearer the real one than the gap without.", "r²SCAN+rVV10 can choose the wrong magnetic order, or give one to a crystal that really has none."], "caution": "The crystal's structure or ground state is in some doubt; see the notes after the results.", "values": {"filled_shells": {"K 3p": {"electrons_per_atom": 6.0, "centre_eV": -12.32, "lower_mark_eV": -12.5, "upper_mark_eV": -12.3}, "Am 6d": {"electrons_per_atom": 1.9, "centre_eV": null, "lower_mark_eV": null, "upper_mark_eV": -2.9}, "Am 5f": {"electrons_per_atom": 6.3, "centre_eV": -0.63, "lower_mark_eV": -2.4, "upper_mark_eV": 0.0}, "Cl 3p": {"electrons_per_atom": 5.6, "centre_eV": -2.59, "lower_mark_eV": -3.4, "upper_mark_eV": -2.0}}, "shares_within_0.3_eV_of_the_valence_band_top_percent": {"Am 5f": 83, "Cl 3p": 15, "the rest": 1}, "shares_within_0.3_eV_of_the_conduction_band_bottom_percent": {"Am 5f": 87, "Cl 3p": 12, "the rest": 2}, "shares_of_the_highest_filled_state_percent": {"Am 5f": 80, "Cl 3p": 19, "the rest": 1}, "shares_of_the_lowest_empty_state_percent": {"Am 5f": 89, "Cl 3p": 8, "the rest": 2}, "other_spins_edge_below_the_valence_band_top_eV": 1.8, "other_spins_edge_above_the_conduction_band_bottom_eV": 2.56, "top_and_bottom_have_opposite_spins": false}, "structure": {"cell": {"a": 11.238}, "sites": [["Fr", "8c", 0.25, 0.25, 0.25], ["K", "4a", 0, 0, 0], ["Am", "4b", 0.5, 0.5, 0.5], ["Cl", "24e", 0.2609, 0, 0]], "relaxed_in": "r²SCAN+rVV10", "starting_structure": "a guess, made by putting other elements into another crystal's structure, with its cell estimated from like compounds, by learned potentials and a fit to DFT's volumes"}, "ground_state": {"method": "r²SCAN+rVV10", "program": "our DFT code", "energy_above_hull_meV_per_atom": 12, "magnetic_order": "ferromagnetic", "kind_of_order_is_decided_in_this_method": false}, "notes_on_the_results": {"notes": ["Part of Am 6d lies far down, among the s bands, which pull its lower mark down to −14.9 eV, and can pull its centre too, which comes out at −5.83 eV, so neither is given as a value.", "The highest energy at which K 3p holds most of the states is −12.29 eV, and the next band begins 5.50 eV above that.", "The remaining notes are on the crystal's structure and ground state.", "The magnetic order is undecided, since the lowest states are too close to rank with confidence. The spins lie 7.9 Å or more apart and hardly couple, so they would be paramagnetic at all but the lowest temperatures.", "A distortion to a lower symmetry strains the crystal by up to 1.5%, which is averaged out in the structure that is given."]}, "run_times": {"this_property": ["Our DFT code, r²SCAN+rVV10 single point with density of states (10 atoms, 5×5×5 k-mesh, 9×9×9 k-mesh for the density of states, spin-polarised): 60 s on 16 vCPUs (Intel Xeon)."]}}